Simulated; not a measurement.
{"formula": "SrCu(SO4)2", "space_group": "P-1", "property": "lattice thermal conductivity", "of": {"temperature_K": 600}, "method": {"name": "the phonons' Boltzmann equation with three-phonon, four-phonon and isotope scattering but none by spins, and wave-like tunnelling between branches, on forces from r²SCAN", "program": "The DFT code, phono3py 4.13 and FourPhonon 1.3, with our own scripts for the force constants", "known_error": "In our tests near 300 K, some in PBEsol, crystals that were too anharmonic for this method or had imaginary modes came out at 0.3 to 4 times the measured value."}, "notes": ["The crystal is taken as perfectly ordered, and any mixing of its elements on one kind of site, as in a solid solution, would usually lower the conductivity, and greatly if their masses differ widely.", "The forces are those of the antiferromagnetic state that was calculated, at 0 K. Heat that the spins carry is left out, and so is their scattering of phonons. That scattering would lower the lattice's part, above all where the spins are disordered. In our test at 300 K, MnF₂, MnO and MnTe, and NiO and Fe₂O₃ with a U, came out at 0.7 to 1.4 times their measured conductivities, but Cr₂O₃ at 3.4 times.", "An element's sites are numbered in the order in which the structure lists them.", "Wavevectors q are in the reciprocal axes of the conventional cell.", "The remaining notes are on the crystal's structure and ground state.", "r²SCAN can choose the wrong magnetic order, or give one to a crystal that really has none."], "caution": "Some of these results are doubtful; see the notes after them.", "values": {"conductivity_W_per_m_K": null}, "structure": {"cell": {"a": 4.692, "b": 4.783, "c": 7.589, "alpha": 87.3, "beta": 72.13, "gamma": 61.6}, "sites": [["Sr", "1a", 0, 0, 0], ["Cu", "1g", 0, 0.5, 0.5], ["S", "2i", 0.4866, 0.2624, 0.7395], ["O", "2i", 0.1736, 0.7501, 0.3263], ["O", "2i", 0.2349, 0.5314, 0.6688], ["O", "2i", 0.361, 0.3292, 0.9462], ["O", "2i", 0.4844, 0.0441, 0.31]], "relaxed_in": "r²SCAN", "starting_structure": "a calculated one from the Alexandria database"}, "ground_state": {"method": "r²SCAN", "program": "dft", "energy_above_hull_meV_per_atom": 39, "magnetic_order": "antiferromagnetic"}, "notes_on_the_results": {"notes": ["The conductivity isn't settled, since at 600 K the calculated widths of its phonons are on average 9.1% of their frequencies, and we trust this perturbation theory only up to 8%. Without four-phonon scattering, whose calculated rates are unsure once they are so high, the mean width would be 5.4%. The fitted force constants give no imaginary phonon.", "The solution itself came to 1.14 W/(m K), as a mean over directions. That and the figures below may be far off, and count as no values. In our tests, crystals that were too anharmonic mostly came out at 0.4 to 0.9 times their measured conductivities, but CuI at 4 times. The force constants were fitted to the forces in 70 randomly displaced supercells, with Born charges found by perturbation theory with PBEsol+U, on the crystal as relaxed in that, with a U of 7 eV on Cu.", "By direction, the solution came to 1.54 W/(m K) along a, 1.14 along b and 1.00 along c, and its principal values are 0.75, 1.10 and 1.57. The lowest lies 36° from the normal to a and c.", "The heat capacity is 3.03 MJ/(m³ K). In displacements as large as classical thermal motion's, the cubic forces are 20% of the harmonic ones. The strongest bonds set that figure, which says little of a loosely held atom. Over all the modes, most of which carry little heat, the phonons' widths are on average 9.1% of their frequencies, and would be 5.4% without four-phonon scattering. Four-phonon collisions make 29% of the scattering of those that carry the heat.", "Half of the heat is carried by phonons below 65 cm⁻¹, and nine tenths below 322, in a spectrum that reaches 1224 and whose widest gap runs from 653 to 974. Half is carried by free paths of over 2.0 nm, in modes that hold 1.4% of the heat capacity. Half is carried by phonons that are faster than 2.5 km/s, and half by those that live longer than 0.84 ps. These medians follow whichever modes still carry the heat, so more scattering can raise them. Those figures are of the mean over directions. In the worst one, half of the heat is carried by modes that hold 0.84% of the heat capacity, and the carriers' velocities have a median component that way of 1.5 km/s, and their lifetimes a median of 0.79 ps. In the best, those are 0.96%, 2.1 km/s and 0.83 ps.", "By frequency, in steps of 200 cm⁻¹ from zero, the shares of the heat are 83, 7, 2, 2, 0 and 5%. By branch, counted from the lowest at each wavevector, the first 6 carry 19, 20, 21, 5, 3 and 3%, and the other 30 together 29%.", "These are the 8 modes with the largest shares of the heat on this mesh of 693 wavevectors, each with its number of equivalent wavevectors, its frequency, speed and lifetime, and their joint share: branch 3 at q = (1/11, 0, 0), ×2, 44 cm⁻¹, 5.8 km/s, 4.2 ps, 3.3%; branch 3 at q = (1/11, 1/9, 0), ×2, 52 cm⁻¹, 6.0 km/s, 2.4 ps, 2.2%; branch 3 at q = (1/11, 1/9, 1/7), ×2, 50 cm⁻¹, 5.4 km/s, 3.0 ps, 2.0%; branch 3 at q = (0, 0, 1/7), ×2, 30 cm⁻¹, 4.9 km/s, 4.1 ps, 2.0%; branch 2 at q = (1/11, 1/9, 0), ×2, 26 cm⁻¹, 3.1 km/s, 6.7 ps, 1.7%; branch 2 at q = (1/11, 0, 1/7), ×2, 27 cm⁻¹, 3.1 km/s, 6.5 ps, 1.5%; branch 3 at q = (0, 1/9, −1/7), ×2, 51 cm⁻¹, 5.0 km/s, 2.6 ps, 1.4%; branch 2 at q = (0, 0, 1/7), ×2, 20 cm⁻¹, 3.2 km/s, 6.5 ps, 1.4%. The modes nearest Γ also stand for the longer waves that the mesh misses, so their shares, and those of the lowest frequencies, depend on the mesh. The four-phonon rates are sampled at random, so the lifetime and share of a mode that is scattered mostly that way can be far off.", "It would be 28% higher without four-phonon scattering, the same with one isotope of each element, and the same by relaxation times, which treat every collision as resisting the flow. Tunnelling between modes gives 44% of it, or 0.50 W/(m K), which is left out of the shares of the heat above. Our own correction for the longest sound waves, which phono3py's mesh samples poorly, gives 7% of the conductivity. In grains of 100 nm, whose walls scatter every phonon, it is 1.10 W/(m K), or 96% as much. That includes 0.51 W/(m K) of tunnelling, which was calculated again with the walls' scattering added to the modes' widths. Of the heat in those grains, tunnelling aside, half is carried below 70 cm⁻¹ and nine tenths below 442, and the lowest three branches carry 57%. With tunnelling, the conductivity within such a grain is 1.48 W/(m K) along a, 1.10 along b and 0.97 along c. Tunnelling isn't calculated again for the mean values without four-phonon scattering and with one isotope of each element, but is held at 0.50 W/(m K).", "By the fitted force constants, the lowest optical mode at Γ is 78 cm⁻¹, with 43% of its kinetic energy on Sr, 37% on O (11% on O4 and 11% on O2) and 19% on Cu; and the lowest mode of the waves that double the cell, at q = (0, 1/2, 1/2), is 44 cm⁻¹, moving the atoms mostly along c, with 39% of its kinetic energy on Sr, 29% on O (11% on O3 and 10% on O2), 19% on Cu and 13% on S. A mode can be low because its atoms are heavy, so these shares needn't show which atom is held most loosely.", "At 600 K its phonons are strongly damped. Heat then also shifts their frequencies, which is left out, and can change the value by a third or more.", "A separate calculation of its harmonic spectrum, by frozen waves, found no imaginary mode at its own wavevectors.", "The remaining notes are on the crystal's structure and ground state.", "The crystal's relaxation began in space group R-3 with 12 atoms in the primitive cell, and didn't keep that symmetry.", "Without a U, the gap in r²SCAN of a compound with moments on an open d shell can be several times too narrow."]}, "run_times": {"this_property": ["Drawing of randomly displaced supercells: 2 s on 4 vCPUs (AMD EPYC).", "r²SCAN single point, 74 runs (spin-polarised): from 12 s (72 atoms, 2×2×2 k-mesh) to 2.1 min (120 atoms, 12 k-points) on 16 vCPUs, summing to 60 min.", "PBEsol+U single point, 4 runs (24 atoms, spin-polarised): from 13 s (20 k-points, light settings) to 25 s (36 k-points) on 4 vCPUs (Intel Xeon), summing to 74 s.", "PBEsol+U single point (24 atoms, 144 k-points, spin-polarised): 11 s on 16 vCPUs (AMD EPYC).", "PBEsol+U search for the lowest filling of the orbitals, 2 runs (24 atoms, 12 k-points, spin-polarised, light settings): 13 to 17 s each on 4 vCPUs (Intel Xeon).", "PBEsol+U relaxation (24 atoms, 36 k-points, spin-polarised, 7 steps): 10 s on 16 vCPUs (AMD EPYC).", "PBEsol+U single point with band energies, 3 runs (24 atoms, 144 k-points, spin-polarised): from 12 s (bands at 30 k-points) to 60 s (bands at 154 k-points) on 16 vCPUs, summing to 86 s.", "PBEsol+U DFPT permittivity and Born charges with their ground state (24 atoms, 72 k-points, further k-points of its own for the field's response, spin-polarised): 37 s on 16 vCPUs (AMD EPYC).", "phono3py and FourPhonon, phonon Boltzmann transport with three-phonon scattering and randomly sampled four-phonon processes, after a fit of force constants to given forces (12 atoms, 693 three-phonon q-points): 7.7 min on 16 vCPUs (AMD EPYC).", "Together these used 19 vCPU-hours."]}}